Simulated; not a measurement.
{"property": "adsorption energy", "adsorbate": "Cl", "adsorbate_name": "chlorine atom", "adsorbate_formula": "Cl", "surface": "bare monoclinic HfO₂(001)", "series": ["Adsorption of single atoms on bare monoclinic HfO₂(001), changing the element", "Adsorption of Cl on bare HfO₂, changing its form and face", "Adsorption of Cl on monoclinic HfO₂(001), changing how the surface is ended"], "definition": "The energy of the slab with one adsorbate, less those of the relaxed clean slab and the free adsorbate, so that a negative one means binding. It has no zero-point, thermal or spin–orbit term.", "method": "Plane-wave PAW DFT, with a dipole correction and Gaussian smearing of 0.01 eV, extrapolated to none. r²SCAN+rVV10 relaxed the slabs at a cutoff of 570 eV with the Γ point. rev-vdW-DF2, RPBE-D3, HSE06-D3 and ωB97M-V are self-consistent single points on those structures, at 510 eV (570 for ωB97M-V). D3 is the dftd3 library's, with zero damping for RPBE and Becke–Johnson damping for HSE06. The free adsorbate is in a box, at Γ. The DFT code's cutoffs are the middle of a smooth edge, and its single points have its search for lower electronic states. Its runs with the adsorbate are spin-polarised, with the total moment held.", "slab": "The slab was cut from the bulk crystal, with 4 trilayers, of which the lowest is held. Its back is bare and relaxed. Its cell has 64 O and 32 Hf, and one adsorbate on one side, which is 0.95 per nm².", "search": "The learned potential PET-MAD with D3 proposed poses from 64 starts and 8 further moves. DFT took a few steps in 3 trials, and went on to relax 2. The search didn't look for reactions with the surface or for sites beneath it, which may lie lower. Starts were put in contact, so a barrier may lie between the gas and a structure here.", "known_errors": "Against 25 measured energies of small molecules on bare MgO, TiO₂ and ZnO, r²SCAN+rVV10 passed our check. It missed them by 0.12 eV on average (20% of their mean), always binding too strongly, and changes between like cases by 0.08 eV (23%). The other methods' errors in the energies were 9% in rev-vdW-DF2, 17% in RPBE-D3, 24% in HSE06-D3 and 19% in ωB97M-V. None of those adsorbates had Cl, so this case counts as unchecked. In 76 adsorptions of molecules on silicon and, less often, its oxide and nitride, mostly weak ones, the mean differences from our values corrected to CCSD(T) were 8% (0.05 eV) for r²SCAN+rVV10, 10% for rev-vdW-DF2, 12% for ωB97M-V, 15% for RPBE-D3 and 17% for HSE06-D3. In 70 random cases, two searches that were at least as thorough as this one differed by over 0.05 eV in five (by up to 1.2 eV, or about 50%), and in a sixth only one of them found a minimum with the molecule whole. So a lower structure is missed in a few per cent or more. In 25 cases, 1.3 to 2 times the area moved the energy by 0.02 eV on average (1%), and 0.19 at most. In 27 cases on nine crystalline faces, a slab half as thick again moved it by 0.01 eV on average (1%) and 0.08 at most, but on rutile TiO₂(110) the thickness moved it by up to 0.3 eV (12%).", "notes": ["The energies here count from a higher, metastable form."], "adsorption_energy_eV": {"r²SCAN+rVV10": -2.38, "rev-vdW-DF2": -2.09, "RPBE-D3": -1.83, "HSE06-D3": -2.25, "ωB97M-V": -2.02}, "the_same_from_half_of_Cl2_eV": {"r²SCAN+rVV10": -1.07, "rev-vdW-DF2": -0.68, "RPBE-D3": -0.53, "HSE06-D3": -0.94, "ωB97M-V": -0.77}, "in_r²SCAN+rVV10": {"geometry": {"about": "A bond here is a distance within 0.4 Å of the sum of two covalent radii, or 0.3 Å with H.", "binding": "It is bonded to 2 Hf of the surface. Within the slab 1 Hf–O bond opened and 1 Hf–O bond formed.", "bonds_to_the_surface": {"adsorbate Cl to surface Hf (which had bonds to 5 O)": {"ang": [2.49], "bond_index_ICOBI": [0.64]}, "adsorbate Cl to surface Hf (which had bonds to 6 O)": {"ang": [2.91], "bond_index_ICOBI": [0.26]}}, "height_of_its_lowest_Cl_over_the_outermost_O_ang": 0.55, "largest_move_in_the_slab_but_for_H_ang": {"O": 2.37}, "shortest_distance_to_its_periodic_images_ang": 10.18}, "parts_of_the_energy_eV": {"straining_the_slab": 1.58, "joining_the_two_in_those_shapes": -3.96}, "rVV10's_term_within_the_whole_eV": -0.2, "bader_charges_e": {"net_on_the_adsorbate's_atoms": -0.63, "at_its_closest_bonds_before_and_after": {"surface Hf (which had bonds to 5 O)": [2.65, 2.6], "surface Hf (which had bonds to 6 O)": [2.67, 2.7]}}, "shift_of_the_vacuum_level_on_adsorption_eV": 0.37, "moments_muB": {"free_adsorbate": 1.0, "clean_slab": 0.0, "slab_with_the_adsorbate": 1.0, "of_which_on_the_adsorbate_by_hirshfeld": 0.1, "largest_on_an_atom_of_the_slab": {"O": 0.72}}, "vibrations": {"about": "Harmonic and unscaled. The slab is fixed but for atoms bonded to the adsorbate (unless 6.5 or more times as heavy as their partner), so some modes are partly the slab's. The zero-point change is with all of it fixed. The adsorbed list has only modes with over 12% of their kinetic energy on the adsorbate. Modes against the surface are rough, and those under 100 cm⁻¹ aren't listed.", "adsorbed_per_cm": [269], "change_of_zero_point_energy_on_adsorption_eV": 0.03}, "other_relaxed_structures": [{"binding": "It is bonded to 2 Hf of the surface.", "closest_bonds": ["adsorbate Cl to surface Hf (which had bonds to 5 O), 2.47 Å", "adsorbate Cl to surface Hf (which had bonds to 6 O), 2.82 Å"], "energy_from_the_same_zero_eV": -1.79}], "structure": {"about": "In Å, from the slab's nearest atom, with z along the outward normal.", "cell_ang": [[10.179, 0.0, 0.0], [0.0, 10.368, 0.0], [0.0, 0.0, 27.0]], "adsorbate": ["Cl 1.45 -1.48 1.39"], "nearest_atoms_of_the_slab": ["Hf 0.00 0.00 0.00", "O 4.08 -1.66 1.17", "Hf 3.32 -3.02 -0.24", "O -0.58 -1.65 -1.09", "O 1.56 -4.01 -0.65", "O 1.42 1.12 -0.71", "O 2.23 -1.93 -1.91", "O -1.01 -4.12 0.89", "O -1.14 1.21 0.95", "O 4.07 1.19 0.87"]}}, "orbital_levels_from_the_vacuum_eV": {"about": "A thin slab's edges differ from a thick crystal's, and may be those of either face. An empty level within 1.2 eV of the vacuum is left out.", "r²SCAN+rVV10": {"clean_slab_over_the_whole_zone": {"highest_filled": -7.39, "lowest_empty": -3.16}, "free_adsorbate": {"highest_filled": -8.41, "lowest_empty": -7.13}, "with_the_adsorbate_on_the_mesh": {"highest_filled": -7.72, "lowest_empty": -6.59, "shares_of_those_on_the_adsorbate": [0.0, 0.11]}}, "HSE06": {"clean_slab_over_the_whole_zone": {"highest_filled": -8.09, "lowest_empty": -2.76}, "free_adsorbate": {"highest_filled": -9.18, "lowest_empty": -6.64}, "with_the_adsorbate_on_the_mesh": {"highest_filled": -8.42, "lowest_empty": -6.08, "shares_of_those_on_the_adsorbate": [0.0, 0.1]}}}, "runs_below": "They are those on the slab with its adsorbate, and any that ran out of memory. The references' had like inputs, and are left out with their warnings. The first steps were stopped after six on purpose, which the DFT code can call a failure.", "run_times": ["search for poses with the learned potential PET-MAD-S 1.6.0 and D3 (97 atoms): 441 s on 16 vCPUs (AMD EPYC).", "r²SCAN+rVV10 first steps from several poses in the DFT code (97 atoms): 534 s on 8 vCPUs (AMD EPYC).", "r²SCAN+rVV10 relaxation, 2 runs (97 atoms): 167 to 371 s each on 8 vCPUs (AMD EPYC).", "r²SCAN+rVV10 forces at displaced structures, for vibrations, in the DFT code (97 atoms): 1,252 s on 8 vCPUs (AMD EPYC).", "r²SCAN+rVV10 single point, 2 runs (97 atoms): 179 to 308 s each on 8 vCPUs (AMD EPYC).", "rev-vdW-DF2 and RPBE single points (97 atoms): 160 s on 8 vCPUs (AMD EPYC).", "HSE06 single point (97 atoms): 25 s on one H200.", "ωB97M-V single point (97 atoms): 73 s on one H200."]}